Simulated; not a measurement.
{"formula": "Tb3WO6(BO3)", "space_group": "P6_3", "property": "large polarons", "method": {"name": "r²SCAN, by Fröhlich's model and Feynman's solution of it, from the band masses, the Born charges and the vibrations at Γ", "program": "our DFT code", "known_error": "In our tests on six simple semiconductors and halides, the electrons' coupling lay within 20% of the value that follows from measurements in five (listed by Devreese, arXiv:cond-mat/0004497) and was half of it in CuCl (whose measured phonon we took from memory), and holes, edges of d or f bands and compounds of Pb, Bi or Po weren't tested; none of those tests used our PAW files with 4f in the core."}, "notes": ["Spin–orbit coupling is left out. Where an edge is made of the levels of W, other than s levels, it can change that carrier's mass severalfold, and the other values change with the mass.", "With 4f held in the core, the band edges are those of the other electrons, and the real crystal may have a 4f level between them.", "Masses are in electron masses, at the polar phonons' energy from each band edge, and α is the Fröhlich coupling. The model leaves out short-range forces, which can trap a carrier whatever its α.", "The remaining notes are on the crystal's structure and ground state.", "Tb is calculated as trivalent, with its 4f electrons held in the core, so their moment and levels are left out. Its PAW file is pslibrary's, regenerated with an added f projector that was set by agreement with VASP.", "Tb's filled 4f level can really lie above the anions' bands, and narrow the gap greatly.", "The gap in r²SCAN is usually too narrow, unless a real 4f level lies inside it.", "The ground state's values with spin–orbit coupling are our DFT code's without it, plus the changes that VASP finds in r²SCAN, since our DFT code can't add it with our PAW files that hold 4f electrons in the core."], "caution": "Some of these results are doubtful; see the notes after them.", "structure": {"cell": {"a": 8.478, "c": 5.363}, "sites": [["Tb", "6c", 0.0833, 0.358, 0], ["W", "2b", "1/3", "2/3", 0.458], ["B", "2a", 0, 0, 0.3368], ["O", "6c", 0.0523, 0.181, 0.3462], ["O", "6c", 0.1337, 0.619, 0.2245], ["O", "6c", 0.1977, 0.7315, 0.6653]], "relaxed_in": "r²SCAN", "starting_structure": "a calculated one from the Materials Project"}, "values": {"electron_frohlich_coupling": 4.27, "electron_polaron_binding_meV": 301, "electron_polaron_mass_m_e": 8.3, "hole_frohlich_coupling": null, "hole_polaron_binding_meV": null, "hole_polaron_mass_m_e": null, "mean_longitudinal_polar_phonon_meV": 66}, "ground_state": {"method": "r²SCAN", "program": "our DFT code", "energy_above_hull_meV_per_atom": 3, "magnetic_order_without_4f_moments": "none"}, "notes_on_the_results": {"notes": ["ε∞ is 4.13 and ε₀ is 14.8, and 1/ε∞ − 1/ε₀, as a mean over directions, is 0.174. The longitudinal polar modes that screen most lie between 29 and 105 meV. One mean stands for them only roughly.", "Electrons, at Γ: the conductivity mass is 2.8, and α uses ⟨√m⟩² = 2.7. Summed over the polar modes, α is 4.27, and with a mean phonon of 66 meV the length √(ħ/2mω) is 4.6 Å. The polaron is bound by 301 meV, and its mass is 8.3. So heavy a carrier, with so short a length, may really be a small polaron, which this model doesn't describe.", "Holes, at M: the conductivity mass is 3.8, and α uses ⟨√m⟩² = 3.5. Summed over the polar modes, α is 4.84, and with a mean phonon of 66 meV the length √(ħ/2mω) is 4.1 Å. The polaron is bound by 344 meV, and its mass is 24. With the band's anisotropy, the coupling adds to the polaron's mass, to first order, as α = 6.72 would in a round band. By direction and band, the masses run from about 1.2 to 15 or more, so one mass stands for them only roughly. The polaron's mass is unsure, since at so strong a coupling it rises steeply with any error in α, and the carrier may trap itself. The conductivity mass and the polaron's mass are unsure, since they depend on how the band is interpolated and averaged between the calculated directions. None of these numbers for the holes counts as a value, since in some directions their band turns back short of the energy at which its mass is fitted, so that the fitted masses jump from one direction to the next.", "Each band within 0.12 eV of an edge is calculated out to 0.4 Å⁻¹ from it, and interpolated smoothly between the calculated directions. The conductivity mass is from the carriers' mean squared speed in those bands, by Boltzmann's weights. Their kT is set to two fifths of the phonons' energy, so that a parabolic band's current would be carried at that energy.", "For the coupling and the range of masses, a band is taken as a parabola in each direction, which understates α and the polaron's mass where it flattens further out. Where it doesn't reach the phonons' energy, the parabola is fitted where it comes nearest to that, and is rough. In the coupling, a split-off band counts by its Boltzmann factor at 300 K, or is left out if it's over 0.04 eV away and flat in some direction. A polaron's mass is the conductivity mass times the factor that Feynman's whole solution gives for the ellipsoid that best fits its band."]}, "run_times": {"this_property": ["Our DFT code, r²SCAN DFPT Γ-point phonons, permittivity and Born charges with their ground state (28 atoms, 45 k-points): 39 min on 4 vCPUs (AMD EPYC 9R45).", "Our DFT code, r²SCAN single point with band energies, 2 runs (28 atoms, 45 k-points): 15 s (bands at 91 k-points) and 27 s (bands at 49 k-points) on 16 vCPUs.", "Together these used 2.8 vCPU-hours."]}}